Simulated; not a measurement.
{"formula": "InGaAs2", "space_group": "I-42d", "property": "point defect", "of": {"defect": "As vacancy"}, "method": {"name": "DD-RSH-CAM supercell at one k-point, with the atoms held where r²SCAN+rVV10 left them after a search in PBEsol, and corrected for its size", "program": "VASP 6.6.1, with our DFT code for the band gap and the permittivities, and pydefect 0.10.1 for the correction", "known_error": "Seven anion vacancies' levels were 0.2 eV from measured ones on average."}, "notes": ["Those differ slightly, which adds to the error of any difference between the runs, and can by itself fail a check.", "VASP then ran DD-RSH-CAM on four of the defect's structures and on the perfect cell, with the atoms held. Those are the states that were stable in r²SCAN or might become so, and the hybrid hasn't tested any other charge. The valence-band top is the perfect cell's highest level, moved by r²SCAN's step from its k-point to the true top, and the gap of 1.0 eV is DD-RSH-CAM's by our DFT code. DD-RSH-CAM's share of exact exchange falls from 100% at short range to 8% at long range, which is the inverse of the crystal's electronic permittivity, and is half way between at 0.4 Å.", "A shallow level's depth isn't the hybrid's own, since the model takes its mass and permittivity from the study in r²SCAN."], "caution": "Some of these results are doubtful; see the notes after them.", "values": {"host_band_gap_eV": 0.99, "stable_charges": [1, 0], "transition_levels": [{"charges": "+1/0", "above_valence_band_eV": 0.99, "below_conduction_band_eV": 0.0, "kind": "shallow donor"}]}, "structure": {"cell": {"a": 5.875, "c": 11.654}, "sites": [["In", "4a", 0, 0, 0], ["Ga", "4b", 0, 0, 0.5], ["As", "8d", 0.2757, 0.25, 0.125]], "relaxed_in": "r²SCAN+rVV10", "starting_structure": "a calculated one from the Alexandria database"}, "ground_state": {"method": "r²SCAN+rVV10", "program": "our DFT code", "energy_above_hull_meV_per_atom": 8, "magnetic_order": "none"}, "notes_on_the_results": {"notes": ["Charges from +3 to −3 were calculated, in a supercell of 48 atoms whose images lie 11.0 Å apart. There, at one mean-value k-point, away from Γ, VASP relaxed 19 defect structures with PBEsol, and then, with r²SCAN+rVV10, the best at each charge that the defect held. A relaxation stops, often at its first step in the second functional, once it is predicted to gain under 4 meV more in the first or 8 meV in the second, and that gain is counted. One that runs out of steps may have up to 50 meV left. The size correction (after Kumagai and Oba) uses a static permittivity of 13.8 to 13.9 by axis, from our DFT code's perturbation theory with r²SCAN. That functional gives this crystal a direct gap of only 0.53 eV, so the permittivity is a rough one, from a coarse k-mesh that avoids the points of high symmetry.", "As the Fermi level rises through the gap, the defect's charge goes from +1 to 0. (+1/0) is shallow: no deeper state of its electron was found, and a hydrogen-like model with a calculated band mass of 0.058 free-electron masses binds it by under 0.01 eV. No negative state was found to be stable in the gap (though −1 misses by only 0.01 eV).", "Counting from the valence-band top, the study from r²SCAN+rVV10's energies, in HSE06's gap of 0.9 eV, has (+1/−1) at 0.83 eV. That puts (+1/−1) 0.03 eV below HSE06's conduction-band bottom.", "At a charge of +1, its 2 nearest Ga (at first 2.45 Å away) move about 0.4 Å outwards, and its 2 nearest In (at first 2.63 Å away) move about 0.5 Å inwards.", "The remaining notes are on the crystal's structure and ground state.", "Only estimates put some other structures of this formula higher, so one may still be lower. They rest partly on a stored DFT result in our DFT code's r²SCAN, shifted by a fit to the scale of our DFT code's r²SCAN+rVV10, and partly on a structure that a learned potential relaxed, and DFT didn't.", "At its size, the gap in r²SCAN+rVV10 is typically 20 to 40% too narrow, by our tests, and can be under half the real one."]}, "run_times": {"this_property": ["Our DFT code, r²SCAN DFPT permittivity and Born charges with their ground state (8 atoms, 200 k-points, further k-points of its own for the field's response): 64 s on 16 vCPUs (AMD EPYC).", "Our DFT code, RPA@r²SCAN dielectric matrix at one q-point with its ground state (8 atoms, 4 k-points, 839 empty bands, 150 eV screening cutoff): 14 s on 16 vCPUs (AMD EPYC).", "Our DFT code, DD-RSH-CAM single point (8 atoms, 75 k-points): 49 s on 16 vCPUs (AMD EPYC).", "Our DFT code, r²SCAN single point, 2 runs (8 atoms): 7 s (75 k-points) and 13 s (200 k-points) on 4 vCPUs (AMD EPYC).", "Our DFT code, r²SCAN single point with band energies, 3 runs (8 atoms): from 10 s (5×5×5 k-mesh, bands at 4 k-points) to 21 s (147 k-points, bands at 70 k-points) on 4 vCPUs (AMD EPYC), summing to 42 s.", "Our DFT code, HSE06 single point (8 atoms, 75 k-points): 31 s on 16 vCPUs (AMD EPYC).", "Our DFT code, r²SCAN DFPT permittivity and Born charges with their ground state (8 atoms, 75 k-points): 9.6 min on 4 vCPUs (AMD EPYC).", "Our DFT code, r²SCAN DFPT Γ-point phonons with their ground state (8 atoms, 75 k-points): 8.4 min on 16 vCPUs (AMD EPYC).", "pydefect, finite-size charge corrections, 24 runs: 2 to 3 s each on 4 vCPUs (AMD EPYC), summing to 49 s.", "Its runs, timed or not, include those on the perfect crystal, and the semilocal search for the defect's structures."]}}